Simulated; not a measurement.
{"formula": "PrScSi", "space_group": "I4/mmm", "property": "orbital make-up of the electronic states", "method": {"name": "r²SCAN, with Löwdin's projections of the states", "program": "our DFT code", "known_error": "In our tests on 61 crystals, our DFT code and VASP agreed within 0.05 eV on a centre and 1 point on a share nine times in ten, but another choice of orbitals often changes a share by 10 to 60% of itself, and typically moves a centre by 0.1 eV, or by 0.3 for an early metal's d and 0.7 for a metal's p."}, "notes": ["Our DFT code projects the states on free atoms' orbitals, made orthogonal by Löwdin's method, and our own script averages over energy, so counts and shares are approximate.", "A shell's centre is the mean energy of the middle 80% of its filled states, over all its element's atoms, and its marks are the means around their 10% and 90% points. Its count includes its share of the bonds, so a formally empty shell has one too.", "Energies are from the Fermi level, and states are counted down to −17 eV. A shell may have gaps between its marks, so its centre is a mean and needn't be a level. Weight in a distant band can pull a mark far out, and the centre too.", "Densities of states are of both spins, and are converged to about 5%, except beside narrow peaks and in dips. Those at the Fermi level are averaged over about 0.1 eV, so beside a steep edge they take in its tail.", "The rest of the states lies in shells that aren't named, such as most elements' outer s, or in no orbital, as between the atoms. Most metals' empty p shells aren't projected on, so their neighbours' counts and shares take in part of that weight.", "The d shells of Pr and Sc are wide enough to take in part of the neighbours' states, so their weight in the filled states and at the Fermi level can be too high.", "The remaining notes are on the crystal's structure and ground state.", "Pr is calculated as trivalent, with its 4f electrons held in the core, so their moment and levels are left out. Its PAW file is pslibrary's, regenerated with an added f projector that was set by agreement with VASP.", "r²SCAN can give a metal moments that are too large, or that the real one lacks, and can choose the wrong order."], "structure": {"cell": {"a": 4.317, "c": 16.047}, "sites": [["Pr", "4e", 0, 0, 0.1773], ["Sc", "4c", 0, 0.5, 0], ["Si", "4e", 0, 0, 0.3803]], "relaxed_in": "r²SCAN", "starting_structure": "a calculated one from the Materials Project"}, "values": {"filled_shells": {"Pr 5d": {"electrons_per_atom": 2.2, "centre_eV": -1.58, "lower_mark_eV": -5.0, "upper_mark_eV": -0.3}, "Sc 3d": {"electrons_per_atom": 1.8, "centre_eV": -1.48, "lower_mark_eV": -4.4, "upper_mark_eV": -0.3}, "Si 3p": {"electrons_per_atom": 3.3, "centre_eV": -1.97, "lower_mark_eV": -3.3, "upper_mark_eV": -0.9}}, "states_at_the_fermi_level_per_eV_per_atom": 0.51, "mean_states_per_eV_per_atom_in_ranges_from_the_fermi_level": {"−1.5 to 0 eV": 0.74, "−0.3 to 0 eV": 0.49, "0 to 0.3 eV": 0.57, "0 to 1.5 eV": 0.86}, "shares_at_the_fermi_level_percent": {"Sc 3d": 51, "Pr 5d": 33, "Si 3p": 7, "the rest": 9}, "states_at_the_fermi_level_per_eV_per_atom_of_its_element": {"Pr 5d": 0.51, "Sc 3d": 0.78, "Si 3p": 0.1}}, "ground_state": {"method": "r²SCAN", "program": "our DFT code", "energy_above_hull_meV_per_atom": 0, "magnetic_order_without_4f_moments": "ferromagnetic"}, "notes_on_the_results": {"notes": ["Within 1.5 eV of the Fermi level the density of states, per eV and atom and averaged over about 0.1 eV, is highest (1.43) at +0.50 eV. It stays above half of that from +0.28 to +1.13 eV. Within 1.5 eV of the Fermi level it is lowest (0.45) at −0.15 eV."]}, "run_times": {"this_property": ["Our DFT code, r²SCAN single point with density of states (6 atoms, 9×9×9 k-mesh, 16×16×16 k-mesh for the density of states, spin-polarised): 36 s on 16 vCPUs (AMD EPYC)."]}}